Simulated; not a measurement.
{"series": "Binding of C₃H₄N₂, to give Pt(II) with n × imidazole, at a net charge of +2", "what_changes": "the number of ligands, n", "about": "These values are gathered from the members' own records, and the series may have further members that aren't given here. A pair of members is compared in the methods that have both. The methods disagree on it if two put it in opposite orders, each by more than any stated margin, and it's otherwise too close to tell if one is within that margin. Signs are counted likewise. A percentage is null where the mean size is within the margin. Agreement between methods doesn't show that they're right.", "quantities": [{"quantity": "log₁₀ K of binding, with 12 outer waters", "methods_and_checks": ["Single points in def2-TZVPD and SMD water, with any CCSD(T) in a local approximation (DLPNO) and near its basis limit, on B3LYP-D4's structures and vibrations of the lowest forms that a learned potential proposed, at 25 °C. Any CCSD(T) has ωB97M-V's outer waters. All methods share their arrangements, which scatter by about 6 kJ/mol a solute, so small differences between members may be chance. Against 553 binding constants that were measured, or follow from measured constants, ωB97M-V's values with 12 outer waters were 2.5 powers of ten off on average (50% of their mean size), with a mean error of +1.8. The other methods' average misses were: PBE0-D3(BJ) 3.3, r²SCAN-D4 2.9, CCSD(T) 2.5 (on 131). Between like-charged cases that differ only in the ion or the ligand, the 2741 changes were off by 67% of their measured mean size, and 92% of the 1754 of a power of ten or more had the right sign. Within one oxidation state, the 2708 changes were off by 67% of their measured mean size, and 92% of the 1736 of a power of ten or more had the right sign. The check of ωB97M-V, whose marks were 2 powers of ten, 50% and 85%, was missed."], "members": [{"member": "n = 1", "note": "[Pt(H₂O)₄]²⁺ + C₃H₄N₂ ⇌ [Pt(C₃H₄N₂)(H₂O)₃]²⁺ + H₂O.", "ωB97M-V": 11.2, "PBE0-D3(BJ)": 11.7, "r²SCAN-D4": 11.7, "CCSD(T)": 12.5}, {"member": "n = 2", "note": "[Pt(C₃H₄N₂)(H₂O)₃]²⁺ + C₃H₄N₂ ⇌ [Pt(C₃H₄N₂)₂(H₂O)₂]²⁺ + H₂O.", "ωB97M-V": 13.9, "PBE0-D3(BJ)": 15.0, "r²SCAN-D4": 13.6, "CCSD(T)": 15.1}], "agreement": {"margin": 0.5, "all methods": {"on_each_member's_sign": {"agree": 2, "disagree": 0}, "on_each_pair's_order": {"agree": 1, "disagree": 0}}, "PBE0-D3(BJ) against ωB97M-V": {"on_each_member's_sign": {"agree": 2, "disagree": 0}, "on_each_pair's_order": {"agree": 1, "disagree": 0}, "mean_difference": 0.8, "mean_absolute_difference_as_percent_of_the_mean_size": 6.4, "mean_absolute_difference_in_changes_between_members_as_percent_of_their_mean_size": 22.2}, "r²SCAN-D4 against ωB97M-V": {"on_each_member's_sign": {"agree": 2, "disagree": 0}, "on_each_pair's_order": {"agree": 1, "disagree": 0}, "mean_difference": 0.1, "mean_absolute_difference_as_percent_of_the_mean_size": 3.2, "mean_absolute_difference_in_changes_between_members_as_percent_of_their_mean_size": 29.6}, "CCSD(T) against ωB97M-V": {"on_each_member's_sign": {"agree": 2, "disagree": 0}, "on_each_pair's_order": {"agree": 1, "disagree": 0}, "mean_difference": 1.25, "mean_absolute_difference_as_percent_of_the_mean_size": 10.0, "mean_absolute_difference_in_changes_between_members_as_percent_of_their_mean_size": 3.7}}}, {"quantity": "log₁₀ K of binding, with no outer waters", "methods_and_checks": ["Single points in def2-TZVPD and SMD water, with any CCSD(T) in a local approximation (DLPNO) and near its basis limit, on B3LYP-D4's structures and vibrations of the lowest forms that a learned potential proposed, at 25 °C. Each species' form was chosen by ωB97M-V, allowing for outer waters, and so needn't be its lowest without them, or in another method. Against 553 binding constants that were measured, or follow from measured constants, ωB97M-V's values with no outer waters were 9.3 powers of ten off on average (185% of their mean size), with a mean error of +9.3. The other methods' average misses were: PBE0-D3(BJ) 10.0, r²SCAN-D4 10.1, LC-ωPBE-D3(BJ) 10.4, CCSD(T) 9.1 (on 188). Between like-charged cases that differ only in the ion or the ligand, the 2741 changes were off by 121% of their measured mean size, and 93% of the 1754 of a power of ten or more had the right sign. Within one oxidation state, the 2708 changes were off by 120% of their measured mean size, and 93% of the 1736 of a power of ten or more had the right sign. The check of ωB97M-V, whose marks were 2 powers of ten, 50% and 85%, was missed."], "members": [{"member": "n = 1", "note": "[Pt(H₂O)₄]²⁺ + C₃H₄N₂ ⇌ [Pt(C₃H₄N₂)(H₂O)₃]²⁺ + H₂O.", "ωB97M-V": 15.3, "PBE0-D3(BJ)": 16.7, "r²SCAN-D4": 16.4, "LC-ωPBE-D3(BJ)": 16.9, "CCSD(T)": 16.6}, {"member": "n = 2", "note": "[Pt(C₃H₄N₂)(H₂O)₃]²⁺ + C₃H₄N₂ ⇌ [Pt(C₃H₄N₂)₂(H₂O)₂]²⁺ + H₂O.", "ωB97M-V": 15.0, "PBE0-D3(BJ)": 16.4, "r²SCAN-D4": 16.1, "LC-ωPBE-D3(BJ)": 16.7, "CCSD(T)": 16.1}], "agreement": {"margin": 0.5, "all methods": {"on_each_member's_sign": {"agree": 2, "disagree": 0}, "on_each_pair's_order": {"agree": 0, "disagree": 0, "too_close_to_tell": 1}}, "PBE0-D3(BJ) against ωB97M-V": {"on_each_member's_sign": {"agree": 2, "disagree": 0}, "on_each_pair's_order": {"agree": 0, "disagree": 0, "too_close_to_tell": 1}, "mean_difference": 1.4, "mean_absolute_difference_as_percent_of_the_mean_size": 9.2, "mean_absolute_difference_in_changes_between_members_as_percent_of_their_mean_size": null}, "r²SCAN-D4 against ωB97M-V": {"on_each_member's_sign": {"agree": 2, "disagree": 0}, "on_each_pair's_order": {"agree": 0, "disagree": 0, "too_close_to_tell": 1}, "mean_difference": 1.1, "mean_absolute_difference_as_percent_of_the_mean_size": 7.3, "mean_absolute_difference_in_changes_between_members_as_percent_of_their_mean_size": null}, "LC-ωPBE-D3(BJ) against ωB97M-V": {"on_each_member's_sign": {"agree": 2, "disagree": 0}, "on_each_pair's_order": {"agree": 0, "disagree": 0, "too_close_to_tell": 1}, "mean_difference": 1.65, "mean_absolute_difference_as_percent_of_the_mean_size": 10.9, "mean_absolute_difference_in_changes_between_members_as_percent_of_their_mean_size": null}, "CCSD(T) against ωB97M-V": {"on_each_member's_sign": {"agree": 2, "disagree": 0}, "on_each_pair's_order": {"agree": 0, "disagree": 0, "too_close_to_tell": 1}, "mean_difference": 1.2, "mean_absolute_difference_as_percent_of_the_mean_size": 7.9, "mean_absolute_difference_in_changes_between_members_as_percent_of_their_mean_size": null}}}, {"quantity": "the product's shortest bond from the centre to that ligand, in Å", "methods_and_checks": ["B3LYP-D4 in C-PCM water, with no outer waters. Each species' form was chosen by ωB97M-V, allowing for outer waters, and so needn't be its lowest without them, or in another method."], "members": [{"member": "n = 1", "note": "In [Pt(C₃H₄N₂)(H₂O)₃]²⁺.", "B3LYP-D4": 1.989}, {"member": "n = 2", "note": "In [Pt(C₃H₄N₂)₂(H₂O)₂]²⁺.", "B3LYP-D4": 1.988}]}]}